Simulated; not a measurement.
{"formula": "Rh2IrInB", "space_group": "P4/mmm", "property": "optical response and colour of a metal", "method": {"name": "r²SCAN", "program": "dft", "known_error": "In our tests on 21 metals, its reflectance near 633 nm missed the measured one by 4 percentage points in the median, but by 19 to 28 in copper, TiN and AuAl₂, and in an earlier test by 38 in VN."}, "notes": ["The spectrum is that of independent particles, without local fields or spin–orbit coupling. The free electrons' damping isn't calculated, but taken as 0.1 eV. The transitions between bands are smeared by 0.1 eV, and their lifetimes, which would smooth peaks and dips, are left out.", "A reflectance is a flat surface's at normal incidence, and the colour is that of its mirror reflection in daylight. They and ε are means over polarisations. The film is free-standing and has that mean ε, and the sunlight is AM1.5G. The sphere is far smaller than the wavelength, and a value for a range is a mean over photon energy.", "The lowest plasmon is taken as the first energy at which ε₁ rises through zero with an ε₂ under 2, or under 5 if that zero is sharp. The strongest peak of energy loss can lie far higher. Over 8 eV ε₁ often grazes zero, so the plasmon can be many eV wide, and another zero could have counted. Its energy hasn't been tested against measurement."], "values": {"unscreened_plasma_energy_of_free_electrons_eV": 3.52, "least_unscreened_plasma_energy_over_polarisations_eV": 3.41, "polarisation_of_plasmon_and_onset": "none, as they are those of the mean ε", "lowest_plasmon_eV": 17.63, "interband_onset_eV": null, "reflectance_percent": {"450 nm": 53, "550 nm": 61, "633 nm": 62, "650 nm": 61}, "permittivity_at_633_nm": {"ε1": 3.0, "ε2": 36}, "interband_ε2": {"0.5 eV": 17, "0.75 eV": 16, "1 eV": 18, "1.25 eV": 20, "1.5 eV": 32, "2 eV": 34, "3 eV": 13, "5 eV": 8.0}, "colour_CIELAB": {"L*": 82, "a*": -1, "b*": 7, "C*": 7}, "sunlight_absorbed_by_an_opaque_piece_percent": 45, "daylight_through_a_10_nm_film_percent": 16, "width_of_hyperbolic_range_eV": 0.0, "absorption_of_a_small_sphere_in_water_um2_per_um3": {"400 to 700 nm": 14, "700 to 1350 nm": 2.9}, "mean_interband_ε2_from_800_to_2500_nm": 20}, "structure": {"cell": {"a": 4.122, "c": 4.11}, "sites": [["Rh", "2e", 0, 0.5, 0.5], ["Ir", "1a", 0, 0, 0], ["In", "1c", 0.5, 0.5, 0], ["B", "1b", 0, 0, 0.5]], "relaxed_in": "r²SCAN", "starting_structure": "a calculated one from the Alexandria database"}, "ground_state": {"method": "r²SCAN", "program": "dft", "energy_above_hull_meV_per_atom": 31, "magnetic_order": "none"}, "notes_on_the_results": {"notes": ["The free electrons' plasma energy is 3.52 eV (3.4 across c and 3.7 along c). The mean ε₁ first rises through zero at 0.62 eV, but with an ε₂ of 19 that is too damped to count as a plasmon. The lowest zero that is sharp, or has little loss, is the plasmon at 17.63 eV.", "Up to 8 eV, the mean ε₂ of the transitions between bands has local peaks of 36 at 1.9 eV, 11 at 4.7 eV and 10 at 6.4 eV. It is already over 1 at 0.3 eV, the lowest energy that is looked at, so no onset is given. A clear window, in which it stays under 1 just above the plasmon, is looked for only where the plasmon lies under 5 eV.", "At 633 nm, by axis, ε is −1.5 + 33i across c and 12 + 41i along c.", "Between 0.5 and 5 eV, a small sphere of it in water absorbs with its most prominent peak at 4.05 eV, where its cross-section for each volume is 45 μm² per μm³ and ε is −1.1 + 7.4i for the polarisation that absorbs most. By 5 eV that cross-section has risen further, to 55. The sphere's plasmon needs ε₁ near −3.5 and a small ε₂.", "From 3.52 eV to 4.17 eV, ε₁ is negative for one polarisation and positive for another, and that is the widest of several such stretches. But to count as hyperbolic it has to be larger in size than ε₂ in both, and no such range is 0.05 eV wide. Within that stretch it comes nearest at 4.01 eV, where ε is 1.3 + 7.4i across c and −1.4 + 7.8i along c."]}, "run_times": {"this_property": ["r²SCAN single point with independent-particle optics (5 atoms, 864 k-points, 72 bands, k·p interpolation between the k-points): 41 s on 4 vCPUs (AMD EPYC)."]}}